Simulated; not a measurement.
{"formula": "CuHgPuO5", "space_group": "C2/c", "property": "Bader charges", "method": {"name": "r²SCAN+U (U = 3 eV on Cu), with Bader's analysis of the density", "program": "our DFT code", "known_error": "In our tests on over 100 crystals, our DFT code's and VASP's mean charges of an element differed by 0.01 e in the median, and by about 0.3 e at most, in perchlorates, where our DFT code's match a calculation with all the electrons."}, "notes": ["Sites are numbered by element in the order of the structure's list, and are given only where an element's atoms differ by 0.05 e or more.", "A Bader charge is not an oxidation state: in a salt it's usually smaller, and in an alloy it also counts how the atoms share the space.", "Our own script averages the atoms' charges, and gives any maximum of the density on a bond between two like atoms of a non-metal or metalloid to those atoms.", "The values leave out spin–orbit coupling.", "The remaining notes are on the crystal's structure and ground state.", "A partly filled 5f shell has several states in r²SCAN, and a calculation can end in one that is up to 0.1 eV per atom above the lowest, with another gap and another ranking of the magnetic orders.", "r²SCAN puts the filled 5f levels of plutonium too high and the empty ones too low, so the real gap may be much wider than r²SCAN's, as it was by 1.5 to 2 eV in our tests of three dioxides.", "With spin–orbit coupling a gap in r²SCAN+U is usually too narrow, so it needn't be nearer the real one than the gap without.", "r²SCAN+U can choose the wrong magnetic order, or give one to a crystal that really has none."], "caution": "The crystal's structure or ground state is in some doubt; see the notes after the results.", "values": {"mean_charges_e": {"Cu": 1.25, "Hg": 1.05, "Pu": 2.71, "O": -1.0}, "charges_of_unlike_sites_e": {"O1": -1.04, "O2": -0.94, "O3": -1.05}, "mean_basin_volumes_Å3": {"Cu": 11.7, "Hg": 23.1, "Pu": 14.0, "O": 14.4}}, "structure": {"cell": {"a": 6.558, "b": 10.621, "c": 7.569, "beta": 113.43}, "sites": [["Cu", "4e", 0, 0.0409, 0.25], ["Hg", "4e", 0, 0.4375, 0.25], ["Pu", "4c", 0.25, 0.25, 0], ["O", "4e", 0, 0.6768, 0.25], ["O", "8f", 0.0489, 0.1721, 0.0824], ["O", "8f", 0.2503, 0.4309, 0.16]], "relaxed_in": "r²SCAN+U (U = 3 eV on Cu)", "starting_structure": "a calculated one from the Alexandria database"}, "ground_state": {"method": "r²SCAN+U", "program": "our DFT code", "energy_above_hull_meV_per_atom": 84, "magnetic_order": "ferrimagnetic"}, "notes_on_the_results": {"notes": ["The remaining notes are on the crystal's structure and ground state.", "The ground state's moments on plutonium are the spins alone, without the orbital moments that spin–orbit coupling brings. The real moments on plutonium, and their order, may be quite different, or they may vanish."]}, "run_times": {"this_property": ["Our DFT code, r²SCAN+U single point with Bader charges (16 atoms, 180 k-points, spin-polarised): 85 s on 16 vCPUs (Intel Xeon)."]}}